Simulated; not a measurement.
{"formula": "BaHCl", "space_group": "P4/nmm", "property": "lattice thermal conductivity", "of": {"temperature_K": 300}, "method": {"name": "the phonons' Boltzmann equation with three-phonon, four-phonon and isotope scattering, and wave-like tunnelling between branches, on forces from r²SCAN", "program": "The DFT code, phono3py 4.13 and FourPhonon 1.3, with our own scripts for the force constants", "known_error": "In our test of r²SCAN near 300 K on 44 crystals that are bonded in three dimensions, it lay typically 13% above single crystals' measured values and 50% above polycrystals', and one in ten was off by a factor of 2. None of those was a metal or a magnet, or held hydrogen."}, "notes": ["The conductivity is a mean over directions, for the perfect lattice as it is at 0 K, whether or not that survives to this temperature.", "The force constants were fitted to the forces in 108 randomly displaced supercells, with Born charges found by perturbation theory with r²SCAN.", "The strongest bonds set the cubic forces' share, which says little of a loosely held atom.", "The carriers' medians are weighted by the heat that each mode carries, and that of the free path needn't be the product of the other two. These medians follow whichever modes still carry the heat, so more scattering can raise them.", "Branches are counted from the lowest at each wavevector.", "The phonons' mesh has 2,025 wavevectors, and a listed mode's share of the heat is that of all its equivalent wavevectors together. The modes nearest Γ also stand for the longer waves that the mesh misses, so their shares, and those of the lowest frequencies, depend on the mesh.", "Tunnelling between branches is in the conductivity, and is left out of the shares of the heat and of the medians.", "Hydrogen's zero-point motion is large, and its effect on the force constants is left out. In our test, r²SCAN gave LiH 1.5 times its measured conductivity, and NaH 3 times a pressed pellet's.", "Wavevectors q are in the reciprocal axes of the conventional cell.", "The remaining notes are on the crystal's structure and ground state.", "The gap in r²SCAN is typically 20 to 30% too narrow, by our tests."], "caution": "Some of these results are doubtful; see the notes after them.", "values": {"conductivity_W_per_m_K": 3.6, "conductivity_by_axis_W_per_m_K": {"a": 4.1, "b": 4.1, "c": 2.5}, "isotopically_pure_conductivity_W_per_m_K": 3.6, "conductivity_in_100_nm_grains_W_per_m_K": 2.7, "conductivity_by_axis_within_one_100_nm_grain_W_per_m_K": {"a": 3.1, "b": 3.1, "c": 1.9}, "frequency_below_which_heat_is_carried_in_100_nm_grains_cm-1": {"50%": 66, "90%": 108}, "percent_of_heat_by_the_lowest_three_branches_in_100_nm_grains": 67, "lattice_thermal_diffusivity_mm2_per_s": 2.7, "isochoric_heat_capacity_MJ_per_m3_K": 1.35, "heat_carriers": {"median_free_path_nm": 16, "median_speed_km_per_s": 1.9, "median_lifetime_ps": 9.2, "percent_of_heat_capacity_that_carries_half_the_heat": 4.4}, "frequency_below_which_heat_is_carried_cm-1": {"50%": 57, "90%": 104}, "percent_of_heat_by_frequency_cm-1": {"0 to 20": 10, "20 to 40": 21, "40 to 60": 21, "60 to 80": 20, "80 to 100": 16, "100 to 120": 7, "over 120": 5}, "percent_of_heat_by_branch": {"1": 22, "2": 26, "3": 25, "4": 8, "5": 10, "6": 4, "7 to 18": 5}, "modes_that_carry_the_most_heat": [{"branch": 3, "at": "q = (1/15, 0, 0)", "equivalent_wavevectors": 4, "frequency_cm-1": 20, "speed_km_per_s": 4.0, "lifetime_ps": 79, "percent_of_heat": 3.8}, {"branch": 2, "at": "q = (1/15, 1/15, 0)", "equivalent_wavevectors": 4, "frequency_cm-1": 17, "speed_km_per_s": 2.3, "lifetime_ps": 200, "percent_of_heat": 2.8}, {"branch": 3, "at": "q = (1/15, 0, 1/9)", "equivalent_wavevectors": 8, "frequency_cm-1": 27, "speed_km_per_s": 3.8, "lifetime_ps": 32, "percent_of_heat": 2.5}, {"branch": 2, "at": "q = (1/15, 1/15, 1/9)", "equivalent_wavevectors": 8, "frequency_cm-1": 20, "speed_km_per_s": 2.3, "lifetime_ps": 69, "percent_of_heat": 1.7}, {"branch": 1, "at": "q = (1/15, 0, 1/9)", "equivalent_wavevectors": 8, "frequency_cm-1": 14, "speed_km_per_s": 1.9, "lifetime_ps": 79, "percent_of_heat": 1.5}, {"branch": 3, "at": "q = (0, 0, 1/9)", "equivalent_wavevectors": 2, "frequency_cm-1": 17, "speed_km_per_s": 3.4, "lifetime_ps": 72, "percent_of_heat": 1.3}, {"branch": 1, "at": "q = (1/15, 0, 0)", "equivalent_wavevectors": 4, "frequency_cm-1": 11, "speed_km_per_s": 2.2, "lifetime_ps": 86, "percent_of_heat": 1.3}, {"branch": 3, "at": "q = (2/15, 1/15, 1/9)", "equivalent_wavevectors": 16, "frequency_cm-1": 48, "speed_km_per_s": 3.6, "lifetime_ps": 8.7, "percent_of_heat": 0.9}], "heat_capacity_weighted_anharmonic_linewidth_percent_of_frequency": 2.5, "cubic_forces_at_classical_thermal_displacements_percent_of_harmonic": 21, "four_phonon_percent_of_heat_carrying_phonons_scattering": 11, "tunnelling_percent_of_conductivity": 3}, "structure": {"origin_choice": 2, "cell": {"a": 4.401, "c": 7.233}, "sites": [["Ba", "2c", 0.25, 0.25, 0.2075], ["H", "2a", 0.75, 0.25, 0], ["Cl", "2c", 0.25, 0.25, 0.654]], "relaxed_in": "r²SCAN", "starting_structure": "a measured one from the Crystallography Open Database"}, "ground_state": {"method": "r²SCAN", "program": "dft", "energy_above_hull_meV_per_atom": 0, "magnetic_order": "none"}, "notes_on_the_results": {"notes": ["The conductivity would be 15% higher without four-phonon scattering, and 2% lower in the relaxation-time approximation.", "Our own correction for the longest sound waves, which phono3py's mesh samples poorly, gives 7% of the conductivity.", "The grains' walls are taken to scatter every phonon. The conductivity in grains includes 0.09 W/(m K) of tunnelling, which was calculated again with the walls' scattering added to the modes' widths. The values by axis within one grain include tunnelling.", "By the fitted force constants, the lowest optical mode at Γ is 78 cm⁻¹, moving the atoms mostly perpendicular to c, with 90% of its kinetic energy on Ba; and the lowest mode of the waves that double the cell, at Z, is 37 cm⁻¹, moving the atoms mostly perpendicular to c, with 89% of its kinetic energy on Ba and 10% on Cl. Under 40 cm⁻¹ the fit can be off by tens of cm⁻¹, and can hide a weak instability. A mode can be low because its atoms are heavy, so these shares needn't show which atom is held most loosely.", "A separate calculation of its harmonic spectrum, by frozen waves, found no imaginary mode at its own wavevectors."]}, "run_times": {"this_property": ["Drawing of randomly displaced supercells: 1 s on 4 vCPUs (Intel Xeon).", "r²SCAN single point, 112 runs: from 6 s (24 atoms, 4 k-points) to 25 s (30 atoms, 2×2×2 k-mesh) on 4 vCPUs, summing to 21 min.", "r²SCAN DFPT permittivity and Born charges with their ground state (6 atoms, 64 k-points, further k-points of its own for the field's response): 10 s on 4 vCPUs (AMD EPYC).", "phono3py and FourPhonon, phonon Boltzmann transport with three-phonon scattering and randomly sampled four-phonon processes, after a fit of force constants to given forces (6 atoms, 2,025 three-phonon q-points): 3.8 min on 16 vCPUs (Intel Xeon).", "Together these used 2.4 vCPU-hours."]}}